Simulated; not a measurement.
{"formula": "AlSiS", "space_group": "R-3m", "property": "electric field gradients and quadrupole couplings", "method": {"name": "r²SCAN+rVV10", "program": "dft", "known_error": "In our tests on 74 crystals, 83 quadrupole couplings of various elements lay typically 10% from the measured ones, and within 25% four times in five, though small ones can be far off."}, "notes": ["The gradients are for atoms at rest. Vzz is the tensor's principal value of largest size. A coupling is the size of eQVzz/h, for the isotope's tabulated quadrupole moment Q (Stone, IAEA, INDC(NDS)-0833, 2021)."], "caution": "The crystal's structure or ground state is in some doubt; see the notes after the results.", "values": {"sites": {"Al": {"Vzz_1e21_V_per_m2": -3.11, "asymmetry": 0.0, "Vzz_axis": "along c (towards a neighbouring Si)", "isotope": "27Al", "quadrupole_coupling_size_MHz": 11.0, "highest_NQR_line_MHz": 3.31}, "Si": {"Vzz_1e21_V_per_m2": -0.42, "asymmetry": 0.0}, "S": {"Vzz_1e21_V_per_m2": -7.22, "asymmetry": 0.0, "isotope": "33S", "quadrupole_coupling_size_MHz": 12.1, "highest_NQR_line_MHz": 6.05}}}, "structure": {"cell": {"a": 3.698, "c": 32.563}, "sites": [["Al", "6c", 0, 0, 0.2544], ["Si", "6c", 0, 0, 0.1799], ["S", "6c", 0, 0, 0.3828]], "relaxed_in": "r²SCAN+rVV10", "starting_structure": "a calculated one from the Alexandria database"}, "ground_state": {"method": "r²SCAN+rVV10", "program": "dft", "energy_above_hull_meV_per_atom": 24, "magnetic_order": "none"}, "notes_on_the_results": {"notes": ["By Löwdin's projections, Al's p orbital along the axis of Vzz holds 0.66 electrons, and the two across it 0.47 each on average. These counts move charge from anions to cations, so they compare only between sites with like neighbours, and to about 0.03 electron. In our tests an imbalance of under 0.2 electron followed the gradient poorly.", "The remaining notes are on the crystal's structure and ground state.", "At its size, the gap in r²SCAN+rVV10 is typically 20 to 40% too narrow, by our tests, and can be under half the real one."]}, "run_times": {"this_property": ["r²SCAN+rVV10 single point with electric field gradients (6 atoms, 432 k-points): 7 s on 4 vCPUs (AMD EPYC).", "r²SCAN+rVV10 single point (6 atoms, 432 k-points): 9 s on 4 vCPUs (AMD EPYC).", "Together these used 64 vCPU-seconds."]}}